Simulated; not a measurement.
{"formula": "Ca3NbO6", "space_group": "P2_1/c", "property": "relaxed structure and formation energy", "method": {"name": "r²SCAN", "program": "dft", "known_error": "On oxides and halides in our tests, it missed measured formation enthalpies by 0.07 eV per atom and volumes by 1% on average. Its competing phases and elements may have used one too. Put on one zero, their energies agreed within 0.13 meV per atom in nine of ten, but about one magnetic run in fifty ended in another state."}, "notes": ["A learned potential took the relaxation's first steps, and DFT finished it. No distortion of lower symmetry was looked for, except any that an order of spins or orbitals brings, so the crystal may be unstable against one.", "The hull is built from a list of measured and predicted phases of these elements, in the same method. Most of those were relaxed by a learned potential and then loosely by DFT, which in a few left the potential's cell as it was.", "In our tests the cohesive energies of 22 transition metals missed by 0.4 eV per atom on average, and a compound carries its elements' errors in proportion.", "A label such as Ca1 counts that element's sites, in the structure's order.", "The formation energy is relative to fcc Ca, bcc Nb and O₂ molecules.", "Our list of phases has no other structure of this formula, so none was compared.", "The relaxed crystal is itself among the listed phases, one from the Materials Project.", "Without a U, r²SCAN can turn an insulating oxide or halide with moments into a metal.", "r²SCAN can give a metal moments that are too large, or that the real one lacks, and can choose the wrong order."], "caution": "Some of these results are doubtful; see the notes after them.", "structure": {"cell": {"a": 5.61, "b": 5.891, "c": 9.712, "beta": 124.28}, "sites": [["Ca", "2a", 0, 0, 0], ["Ca", "4e", 0.2161, 0.0605, 0.7385], ["Nb", "2d", 0.5, 0, 0.5], ["O", "4e", 0.1607, 0.1816, 0.4445], ["O", "4e", 0.2451, 0.7241, 0.4197], ["O", "4e", 0.4016, 0.0616, 0.2724]], "relaxed_in": "r²SCAN", "before_relaxation": {"source": "a calculated one from the Materials Project", "space_group": "P2_1/c", "cell": {"a": 5.687, "b": 5.942, "c": 9.893, "beta": 124.62}, "sites": [["Ca", "2a", 0, 0, 0], ["Ca", "4e", 0.2257, 0.0578, 0.7418], ["Nb", "2d", 0.5, 0, 0.5], ["O", "4e", 0.1541, 0.1772, 0.4443], ["O", "4e", 0.2556, 0.7158, 0.4256], ["O", "4e", 0.3928, 0.0586, 0.2701]]}}, "values": {"formation_energy_eV_per_atom": -2.974, "energy_above_hull_meV_per_atom": 104, "cohesive_energy_eV_per_atom": 5.95, "band_gap_eV": 0.0, "states_at_fermi_level_per_eV_per_atom": 0.29, "unenhanced_sommerfeld_coefficient_mJ_per_K2_per_mol_of_atoms": 0.69, "density_g_per_cm3": 3.87, "volume_Å3_per_atom": 13.26, "magnetic_order": "ferromagnetic", "kind_of_order_is_decided_in_this_method": false, "net_moment_μB_per_formula_unit": 1.0, "dimensions_of_bonding": 3, "is_polar": false, "nearest_neighbours_Å": {"Nb–O": 1.98, "Ca–O": 2.27}, "neighbours": {"Ca1": "6 O (2 at 2.27, 2 at 2.33 and 2 at 2.34 Å) [CaO₆ octahedron, angles 83 to 97°]", "Ca2": "8 O (7 at 2.32 to 2.79 and 1 at 3.13 Å) [1 more O at 3.48 Å]", "Nb": "6 O (2 at 1.98, 2 at 1.99 and 2 at 2.01 Å) [NbO₆ octahedron]", "O1": "1 Nb at 1.98 Å and 4 Ca (2 at 2.27 to 2.33 and 2 at 2.67 to 2.79 Å)", "O2": "1 Nb at 2.01 Å and 4 Ca (3 at 2.33 to 2.49 and 1 at 3.13 Å)", "O3": "1 Nb at 1.99 Å and 3 Ca (1 at 2.32, 1 at 2.34 and 1 at 2.40 Å)"}, "shortest_distances_of_other_pairs_Å": {"Ca–Ca": 3.22, "Ca–Nb": 3.34}, "lowest_mixture_of_other_formulas": [{"formula": "Ca4Nb2O9", "space_group": "P2_1/c", "share_of_atoms": 0.75, "formation_energy_eV_per_atom": -3.243, "structure_is_from": "the Materials Project"}, {"formula": "CaO2", "space_group": "C2/c", "share_of_atoms": 0.15, "formation_energy_eV_per_atom": -2.161, "structure_is_from": "OQMD"}, {"formula": "CaO", "space_group": "Fm-3m", "share_of_atoms": 0.1, "formation_energy_eV_per_atom": -3.219, "structure_is_from": "the Materials Project"}], "energy_above_that_mixture_meV_per_atom": 104}, "notes_on_the_results": {"notes": ["The states at the Fermi level are averaged over about 0.1 eV. Its bands overlap so little that this average may be what gives it most of them, so they and the Sommerfeld coefficient are only rough.", "The magnetic order is undecided, since the lowest states are too close to rank with confidence.", "It has no gap, as the valence and conduction bands overlap, by at least 0.06 eV."]}, "run_times": {"relaxation_and_ground_state": ["The learned potential PET-MAD, first guess at the structure, which DFT may not use (20 atoms): 9 s on 4 vCPUs (AMD EPYC).", "r²SCAN single point, 2 runs (20 atoms): 19 s (96 k-points, light settings) and 24 s (36 k-points, spin-polarised) on 4 vCPUs (AMD EPYC).", "r²SCAN single point, 54 runs (spin-polarised): from 8 s (20 atoms, 96 k-points, light settings) to 88 s (20 atoms, 350 k-points) on 16 vCPUs, summing to 23 min.", "r²SCAN relaxation, 2 runs (20 atoms, spin-polarised, 5 steps): 54 s (150 k-points) and 79 s (350 k-points) on 16 vCPUs.", "r²SCAN single point, 2 runs (20 atoms, 96 k-points, spin-polarised, light settings): 24 to 30 s each on 16 vCPUs (AMD EPYC).", "r²SCAN single point with band energies, 4 runs (20 atoms, 350 k-points, spin-polarised): from 25 s (bands at 10 k-points) to 45 s (bands at 226 k-points) on 16 vCPUs (AMD EPYC), summing to 2.2 min.", "Together these used 7.5 vCPU-hours."]}}